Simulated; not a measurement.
{"compound": "Zn(C14H10F3N2O)2", "formula": "C28H20F6N4O2Zn", "g_per_mol": 623.9, "ligands_with_charges_guessed_from_their_bond_lengths": {"C14H10F3N2O": "CC(C=C([O-])C(F)(F)F)=Nc1cccc2cccnc12, bound by 2 N and 1 O"}, "crystal": "The start is a measured structure (at 100 K, Gerling et al., 2014, doi:10.1039/c4dt01607f; COD 7032700). Some of its sites were disordered, and only one of each was kept. As it's used here, it's in Cc and is made of molecules, with 2 C28H20F6N4O2Zn in a primitive cell.", "method": "Plane-wave PAW DFT in VASP 6.6.1, at 520 eV, without spin–orbit coupling. rev-vdW-DF2 relaxed the crystal, with its cell and in its starting symmetry unless a mode at Γ proved clearly unstable, and the free molecule. r²SCAN-D4, r²SCAN+rVV10 and, in all but the dearest crystals, PBE0-D4 are single points on those structures. The compound is taken to stay this crystal and to evaporate whole: melting, other crystal forms, the loss of a ligand and decomposition weren't calculated, so a value doesn't show that it can be sublimed. Each molecule is in a cube that keeps it over 9 Å from its images, with a dipole correction. The crystal's k-mesh is 2×2×2 for its energies, in a primitive cell of 10.9×12.0×12.2 Å, and repeats over at least 10.5 Å for its relaxation. PBE0's exact exchange is cut off at 7 Å in both phases. No larger or smaller molecule was tried in the vapour. Every method shares rev-vdW-DF2's harmonic vibrations. The crystal has no thermal expansion or disorder, which overstates the entropy of sublimation and the pressure. The gas is ideal, with one conformer and any mirror image. Above its melting point the real pressure is the liquid's, which is lower. The vibrations come from finite differences, of 0.007 Å in the gas and 0.007 Å in the crystal, in a cell of 122 atoms at one k-point, with Phonopy and no dipole–dipole correction. Imaginary modes count as real, and none as under 8 cm⁻¹. By our own approximation, each group that can turn has a weak further spring, so that its entropy tends to a free rotor's and doesn't grow without limit.", "known_errors": ["In a check against measurements, rev-vdW-DF2 met our marks for enthalpies and temperatures, but missed our mark for changes between like compounds. They're mostly halides, carbonyls, cyclopentadienyls and β-diketonates, with no amide or alkoxide. Some vibrations, single points and gases' shapes were redone after its first scores.", "On 69 measured crystals the enthalpy's mean error was 13% in rev-vdW-DF2, 13% in r²SCAN-D4, 19% in r²SCAN+rVV10 and 11% in PBE0-D4, with biases of +8%, +3%, +17% and +3%. Part of that is the measurements', as two of one compound differ by 13% on average, in the 39 that have several. In rev-vdW-DF2 the change between 92 like pairs was off by 14 kJ/mol (81% of its mean size), with the right sign in 40 of the 53 changes of 10 kJ/mol or more.", "On 29, the kelvins at which a measured pressure is reached were off by 8%, 12%, 8% and 12%, in that order of methods, and the pressures by a mean 1.0, 1.6, 1.0 and 1.7 powers of ten. For the 16 metal-organics, hypothetical packings included, log10 of the calculated pressure over the measured one averaged +1.2, +1.9, +0.1 and +2.4, and 9 M(acac)3's entropies of sublimation were 12 to 20% too high, which r²SCAN+rVV10's high enthalpies offset.", "Hypothetical packings were off by 24% in 25 enthalpies and 15% in 6 temperatures, in rev-vdW-DF2. The worst temperature, ZrBr4's, was off by -44%.", "A second DFT program, our DFT code, repeated 44 early crystals' static energies on the same structures. It differed by a mean 1.5% in r²SCAN+rVV10, but was always lower in rev-vdW-DF2: by 4 to 7% for compounds with carbon, and by up to 18% for halides.", "In small crystals, 680 eV (six tested) or finer grids (five) moved the static energies by 0.6% at most. Another 3 Å on the least vacuum and the mesh's least repeat (eleven) moved them by up to 0.3%, or 2% in SbI3. A larger cell for the vibrations moved six crystals' entropies by up to 1.6%, and their lowest optical modes by up to 7%, but in 39 whose first cell had forces of over 0.04 eV/Å it moved the entropy by up to 6%, and in 17 of those a low mode by 10 to 58%. ", "For a random 30 early molecules of over 35 atoms, a longer search of the gas's shapes, from another seed, gained at most 0.6 kJ/mol (0.3% of the static energy). "], "spin": {"net_unpaired_electrons": "0", "about": "No other spin of the crystal's own molecule was calculated."}, "sublimation": [{"change": "Zn(C14H10F3N2O)2, crystal → Zn(C14H10F3N2O)2, gas", "static_energy_kJ_per_mol": {"rev-vdW-DF2": 190.0, "r²SCAN-D4": 182.9, "r²SCAN+rVV10": 204.2, "range": "21.3 kJ/mol, 11% of their mean size"}, "enthalpy_at_298_K_kJ_per_mol": {"rev-vdW-DF2": 183.7, "r²SCAN-D4": 176.6, "r²SCAN+rVV10": 197.9, "range": "21.3 kJ/mol, 11% of their mean size"}, "entropy_at_298_K_and_1_bar_J_per_mol_K": 263, "zero_point_change_kJ_per_mol": -5.3}], "vapour_pressure_over_the_crystal": {"°C": [25, 250, 300, 350], "log10_Pa": {"r²SCAN-D4": [-12.2, 1.0, 2.5, 3.8], "r²SCAN+rVV10": [-15.9, -1.1, 0.6, 2.0]}, "K_at_which_it_is_133_Pa_(1_Torr)": {"rev-vdW-DF2": 583, "r²SCAN-D4": 560, "r²SCAN+rVV10": 629, "range": "69 K, 12% of their mean size"}}, "parts_of_the_first_static_energy_kJ_per_mol": {"parting_the_rigid_molecules_in_rev-vdW-DF2": 202.6, "their_relaxing_in_the_gas_in_rev-vdW-DF2": -12.6, "the_D4_term_of_r²SCAN-D4": 101.3}, "in_rev-vdW-DF2": {"mean_bonds_Å": {"measured": {"Zn–O": 2.077, "Zn–N": 2.158}, "relaxed_crystal": {"Zn–O": 2.136, "Zn–N": 2.148}, "gas": {"Zn–O": 2.091, "Zn–N": 2.151}}, "crystal": {"density_g_per_cm3": 1.579, "short_contacts_between_molecules_Å": {"O···H": 2.06, "C···H": 2.73, "O···C": 3.04, "Zn···C": 3.96}, "lowest_optical_modes_at_Γ_cm-1": "24 28 30 34 37 37 43 44 45 47 51 52", "space_group": "Cc", "hall_symbol": "C -2yc", "cell_Å_and_degrees": [10.908, 21.41, 12.204, 90.0, 112.926, 90.0], "fractional_sites": "Zn 0.7817 0.1681 0.3043; F 0.6753 0.2718 0.5921; F 0.5005 0.2982 0.4340; F 0.4831 0.2258 0.5552; F 0.1264 0.0221 0.5623; F 0.2487 0.0442 0.4614; F 0.5551 0.4973 0.3732; O 0.7234 0.1977 0.4440; O 0.9259 0.1024 0.4119; N 0.7902 0.1166 0.1574; N 0.6845 0.2534 0.2223; N 0.6192 0.1027 0.2659; N 0.9439 0.2326 0.3536; C 0.1075 0.4436 0.1324; C 0.9187 0.4051 0.3968; C 0.1873 0.4526 0.0693; C 0.7861 0.4154 0.3277; C 0.8337 0.0243 0.0141; C 0.5644 0.3706 0.2048; C 0.8942 0.0820 0.0269; C 0.4901 0.3190 0.1512; C 0.0826 0.4923 0.1988; C 0.9747 0.3449 0.4077; C 0.4957 0.1636 0.3523; C 0.1151 0.1552 0.3980; C 0.7495 0.0114 0.0751; C 0.7034 0.3645 0.2693; C 0.8720 0.1266 0.1021; C 0.5545 0.2610 0.1617; C 0.7271 0.0604 0.1444; C 0.7601 0.3039 0.2767; C 0.6369 0.0517 0.2028; C 0.8992 0.2940 0.3456; C 0.5042 0.1160 0.2742; C 0.0675 0.2174 0.3694; C 0.6011 0.1989 0.4289; C 0.0458 0.1053 0.4191; C 0.3740 0.0845 0.2002; C 0.1662 0.2632 0.3559; C 0.5658 0.2484 0.5032; C 0.1204 0.0429 0.4544; H 0.0608 0.3981 0.1302; H 0.9819 0.4439 0.4454; H 0.2049 0.4155 0.0157; H 0.7424 0.4618 0.3191; H 0.3512 0.4876 0.9594; H 0.5176 0.4163 0.1984; H 0.9603 0.0931 0.9817; H 0.3834 0.3216 0.0995; H 0.0202 0.4829 0.2484; H 0.0782 0.3382 0.4678; H 0.3973 0.1729 0.3519; H 0.2172 0.1465 0.4077; H 0.9225 0.1718 0.1186; H 0.4974 0.2192 0.1200; H 0.3752 0.0640 0.1181; H 0.2928 0.1189 0.1770; H 0.3504 0.0469 0.2506; H 0.1172 0.3037 0.3008; H 0.2271 0.2395 0.3150; H 0.2349 0.2807 0.4432"}, "gas": {"Zn(C14H10F3N2O)2": {"search": "The learned potential OrbMol-v2 relaxed 16 shaken starts, with any groups turned, and no other isomer tried. DFT relaxed the shape that it has in the crystal's start, and the potential's lowest. The second ended lower, by 0.7 kJ/mol.", "ligand_atoms_at_bonding_distance": "Zn has 4 N and 2 O", "dipole_D": 8.27, "symmetry_within_0.3_Å": {"symmetry_number": 2, "is_chiral": true}, "lowest_modes_cm-1": "21 23 24 25 34 34 44 53 64 70 74 85", "structure_Å": "Zn -0.007 0.003 0.006; F -0.250 3.949 2.820; F 1.802 3.558 2.140; F 0.625 5.169 1.220; F -3.412 -2.880 -0.742; F -4.267 -2.046 1.102; F -3.329 -4.030 1.129; O -0.135 1.704 1.215; O -1.841 -0.872 0.501; N -0.019 -1.399 -1.687; N 2.127 0.511 -0.142; N -0.829 1.158 -1.550; N 0.859 -1.170 1.523; C -3.069 -0.196 -4.237; C 3.786 -0.106 3.614; C -2.604 -1.490 -4.348; C 4.467 0.705 2.730; C -1.041 -3.247 -3.512; C 4.537 1.774 0.476; C -0.041 -3.604 -2.633; C 3.938 1.963 -0.751; C -2.496 0.717 -3.328; C 2.591 -0.756 3.246; C -0.139 3.263 -0.622; C -0.869 -2.838 1.498; C -1.556 -1.927 -3.502; C 3.934 0.925 1.437; C 0.431 -2.644 -1.714; C 2.710 1.321 -1.013; C -0.983 -1.013 -2.568; C 2.716 0.282 1.063; C -1.429 0.353 -2.508; C 2.050 -0.614 1.969; C -0.590 2.456 -1.698; C 0.434 -2.391 1.833; C 0.030 2.855 0.702; C -1.876 -2.077 0.901; C -0.713 3.158 -3.034; C 1.325 -3.416 2.503; C 0.542 3.896 1.716; C -3.224 -2.767 0.612; H -3.902 0.137 -4.859; H 4.171 -0.250 4.626; H -3.044 -2.189 -5.063; H 5.399 1.197 3.017; H -1.454 -3.973 -4.216; H 5.472 2.280 0.727; H 0.368 -4.615 -2.618; H 4.380 2.615 -1.505; H -2.921 1.717 -3.244; H 2.064 -1.356 3.988; H 0.081 4.305 -0.850; H -1.110 -3.871 1.744; H 1.191 -2.902 -0.970; H 2.180 1.482 -1.957; H -1.682 3.675 -3.128; H -0.623 2.460 -3.877; H 0.067 3.928 -3.114; H 2.391 -3.204 2.342; H 1.089 -4.415 2.111; H 1.149 -3.451 3.590"}}}, "doubts": ["Some of these results are doubtful; see the notes after them."], "notes_on_the_results": {"doubts": ["The crystal has no energy in PBE0-D4, whose run failed."]}, "run_times": ["r²SCAN single point on a molecule, to choose its spin, in VASP (61 atoms): 156 s on 16 vCPUs (AMD EPYC).", "rev-vdW-DF2 relaxation of a crystal and its cell in VASP (122 atoms): 472 s on 16 vCPUs (Intel Xeon).", "rev-vdW-DF2 force constants of a crystal by finite differences in VASP, 3 runs (122 atoms): 5,570 to 6,233 s each on 16 vCPUs (AMD EPYC, Intel Xeon).", "phonons and free energies from the force constants, in Phonopy (122 atoms): 3 s on 4 vCPUs (AMD EPYC).", "single points on a crystal, up to r²SCAN+rVV10, in VASP (122 atoms): 1,931 s on 16 vCPUs (AMD EPYC).", "single points in VASP, with no result as it passed its time limit: 54,004 s on 32 vCPUs (AMD EPYC).", "single points in VASP, with no result as it passed its time limit: 54,004 s on 60 vCPUs (AMD EPYC).", "rev-vdW-DF2 single point on a molecule in its crystal's shape, in VASP (61 atoms): 363 s on 16 vCPUs (Intel Xeon).", "a search of a molecule's shapes, with the learned potential OrbMol-v2 (61 atoms): 66 s on 8 vCPUs (AMD EPYC).", "rev-vdW-DF2 relaxation of a molecule in VASP, 2 runs (61 atoms): 2,231 to 2,981 s each on 16 vCPUs (AMD EPYC, Intel Xeon).", "rev-vdW-DF2 force constants of a molecule by finite differences in VASP, 6 runs (61 atoms): 2,756 to 4,086 s each on 16 vCPUs (AMD EPYC, Intel Xeon).", "single points on a molecule, up to r²SCAN+rVV10, in VASP (61 atoms): 1,126 s on 16 vCPUs (AMD EPYC).", "single points on a molecule, up to PBE0, in VASP (61 atoms): 1,118 s on 16 vCPUs (AMD EPYC)."]}